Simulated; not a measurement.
{"formula": "Ca2AgRuO6", "space_group": "R3", "property": "spontaneous polarisation and its reversal", "method": {"name": "r²SCAN, by the Berry phase along a path from a relaxed non-polar structure, at 0 K", "program": "The DFT code, with our own scripts for that structure, the path, the branch and the barrier", "known_error": "In our tests on 22 ferroelectric phases, the polarisation at 0 K was typically 28% from the one measured at finite temperature and usually too high, by half or more in all five with barriers under 5 meV per atom. At worst it was 6.6 times the measured one in SrBi₂Ta₂O₉ and 3.5 times in Sn₂P₂S₆, or 1.9 and 2.3 times other published values, which we took up only after seeing those misses. No measurement tests the barrier or the field."}, "notes": ["The polarisation is the change from the reference, a non-polar structure halfway to the reversed crystal, on the one branch that the Berry phase follows over 6 points of a path from there to the crystal, which are interpolated and not relaxed. It is the charge that this route carries, and one that moves other atoms, or turns whole molecules, can give another size or the opposite sign.", "The reference was relaxed with its symmetry held, and is given with its own axes, origin and order of sites.", "The shifts of the crystal's sites run from the reference to the crystal, and are measured from the mean of the O atoms.", "The reference is the top of the path. Another route could be easier.", "The ideal field comes from the path's steepest slope of the energy against the polarisation, with the whole crystal turning over at once. Real crystals switch at far lower fields, by moving the walls between domains, if they don't break down first.", "The search went on to far references, which take a large shear, or a shift of over 1.2 Å for some atom or 0.56 Å as a root mean square.", "References were sought only in the crystal's primitive cell. An antipolar order that needs a larger cell wasn't tried, and could lie far lower, even below the crystal.", "The remaining notes are on the crystal's structure and ground state.", "r²SCAN can choose the wrong magnetic order, or give one to a crystal that really has none."], "caution": "Some of these results are doubtful; see the notes after them.", "structure": {"cell": {"a": 5.604, "c": 13.826}, "sites": [["Ag", "3a", 0, 0, 0], ["Ca", "3a", 0, 0, 0.2308], ["Ca", "3a", 0, 0, 0.7328], ["Ru", "3a", 0, 0, 0.5077], ["O", "9b", 0.0356, 0.7497, 0.6], ["O", "9b", 0.0769, 0.3458, 0.1086]], "relaxed_in": "r²SCAN", "starting_structure": "a calculated one from the Alexandria database"}, "values": {"spontaneous_polarisation_μC_per_cm2": 60.9, "switching_barrier_upper_bound_meV_per_atom": 20.3, "polar_well_depth_upper_bound_meV_per_atom": 20.3, "ideal_switching_field_upper_bound_MV_per_cm": 10.7, "its_components_along_the_axes_μC_per_cm2": {"c": -60.9}, "quanta_between_branches_μC_per_cm2": {"c": 177}, "shifts_along_the_polarisation_Å": {"Ag": 0.29, "Ca1": 0.74, "Ca2": 0.34, "Ru": 0.18, "O1": 0.07, "O2": -0.07}, "reference_band_gap_eV": 0.38, "reference_energy_above_the_crystal_meV_per_atom": 20.3, "reference_structure": {"space_group": "R-3", "cell": {"a": 5.686, "c": 13.192}, "sites": [["Ag", "3a", 0, 0, 0], ["Ca", "6c", 0, 0, 0.2632], ["Ru", "3b", 0, 0, 0.5], ["O", "18f", 0.0363, 0.4169, 0.2509]]}}, "ground_state": {"method": "r²SCAN", "program": "dft", "energy_above_hull_meV_per_atom": 80, "magnetic_order": "ferrimagnetic"}, "notes_on_the_results": {"notes": ["The path has a gap at every point that was calculated.", "A far one, in space group P-1, lies 406 meV per atom above the crystal. It gives no polarisation, since it came out with no gap, or one under 0.15 eV, which in a magnet may be a failing of the calculation.", "Of three far references that were found, DFT was given only the nearest two.", "The remaining notes are on the crystal's structure and ground state.", "Without a U, the gap in r²SCAN of a compound with moments on an open d shell can be several times too narrow.", "The ground state leaves out spin–orbit coupling, which is strong on Ru, and can change or remove the moments, and with them the order and any gap."]}, "run_times": {"this_property": ["r²SCAN relaxation, 5 runs (10 atoms, spin-polarised): from 10 s (5×5×5 k-mesh, 7 steps) to 46 s (5×5×5 k-mesh, 18 steps) on 16 vCPUs (AMD EPYC), summing to 2.5 min.", "r²SCAN single point, 3 runs (10 atoms, spin-polarised): from 9 s (7×7×7 k-mesh) to 50 s (704 k-points) on 16 vCPUs (AMD EPYC), summing to 93 s.", "r²SCAN single point with band energies, 3 runs (10 atoms, 7×7×7 k-mesh, spin-polarised): from 10 s (bands at 15 k-points) to 16 s (bands at 175 k-points) on 16 vCPUs (AMD EPYC), summing to 38 s.", "r²SCAN single point with Berry-phase polarisation, 6 runs (10 atoms, 7×7×7 k-mesh, spin-polarised): 8 to 13 s each on 16 vCPUs (AMD EPYC), summing to 68 s.", "The learned potential PET-OMat, screening of polarisation-switching paths (10 atoms, 3 paths): 18 s on 4 vCPUs (Intel Xeon).", "Together these used 94 vCPU-minutes."]}}